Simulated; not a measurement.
{"film": "Ni2Al3", "face": "Ni₂Al₃(10-11)", "precursor": "Ni(tmeda)Cl2", "co_reactants": ["AlCl3", "H2"], "abbreviations": {"tmeda": "tetramethylethylenediamine, C6H16N2"}, "about": "A calculated cycle of thermal atomic layer deposition (ALD), in growth on one face of the film itself, so it says nothing of nucleation on another material. Its values are calculated, and use a measurement only where they say so. The precursor and the process may never have been tried, and volatility wasn't calculated. * marks an adsorbed species, (g) a gas and (s) a solid. Formulas show which atoms are joined, and no multiple bonds.", "caveat": "In rev-vdW-DF2's tests of this slab with Cl, CO and an adatom, a finer k-mesh than the energies' moved an energy of adsorption by up to 0.01 eV (0.9%), a wider cell (where the site was the same) by 0.01 eV (0.9%), and more held layers by 0.04 eV (2.9%), where the percentages are of those energies' mean size.", "series": ["Thermal ALD on Ni₂Al₃(10-11) with AlCl3 and then H2, in which the metal's precursor changes", "Thermal ALD on Ni₂Al₃(10-11) from Ni(tmeda)Cl2, in which the co-reactant changes", "Thermal ALD from Ni(tmeda)Cl2 and AlCl3 and then H2, in which the film or its face changes"], "conditions": "Ni(tmeda)Cl2 at 10 Pa for 2 s, then AlCl3 at 100 Pa for 10 s, then H2 at 100 Pa for 10 s, each followed by 5 s in vacuum. Single AlCl3 units are in equilibrium with larger molecules, which are taken to land as such units with no barrier.", "method": {"slab": "The slab was cut from the crystal at rev-vdW-DF2's lattice (a = 4.023, c = 4.895 Å), and is 8.5 Å thick, with its lowest 56% of atoms held and Al outermost. In rev-vdW-DF2 it had the lowest surface energy of 27 endings of 9 low-index faces that aren't polar, each in its smallest cell, at chemical potentials midway between those of the film's equilibria with its two neighbouring solids.", "dft": "Plane-wave PAW DFT in our DFT code. Each adsorbed fragment and each step was calculated alone on a slab about 11 to 14 Å wide. Learned potentials proposed poses and paths, and rev-vdW-DF2 gave the structures and the adsorbates' harmonic vibrations. r²SCAN+rVV10, optB88-vdW and RPBE are single points on those. optB88-vdW is close kin to rev-vdW-DF2, so their agreement shows little. RPBE has no dispersion, and can leave a molecule unbound on those structures, which acts as a false barrier to its landing, so its kinetics means little for bulky precursors.", "network": "The steps were listed by rule: the loss of each ligand, the scissions of small fragments, chosen transfers of H and of ligands, and the ways to volatile products. A step outside that list may be faster. A metal complex or silane that any of our cycles doses is taken only in the pose in which it lands, even where a step makes it on the face. Some have a form that is lower by 0.2 to about 2 eV, so such a step can be far too slow. A larger ligand breaks down only by the one or two routes that a rough search with the learned potential PET-MAD found easiest, and takes H in one order. That choice matters: for one Ru precursor, adding other cycles' carbon fragments cut the growth 7 to 600 times, and the precursor's own deposition thousands of times. The co-reactant by itself runs on all this cycle's steps, which depend on the precursor's ligands, so its own deposit, and whether growth counts as self-limited, can differ greatly between cycles on one face.", "rates": "Harmonic transition-state theory, on the adsorbates' own modes less a saddle's lowest, with those under 50 cm⁻¹ raised to that, and ideal gases with their full entropy. There's no tunnelling, and equivalent paths count once. Diffusion and a molecule's landing in its adsorbed state are assumed to have no barrier. An atom joins or leaves a solid, with no barrier, as a bare adatom. On a flat face a lone one usually lies well above the solid, so the last ligand may leave more easily at a real step or island. A metal atom can also do so with one of the face's O, as at a kink, and in a further run with one halogen. Either can give etching, which may or may not be real. Where DFT's layers of a compound film's own elements, or of Al or Zn, gather into islands, atoms also pass straight between those and the solids, which can speed etching as well as growth, though a step's values are a lone adatom's. Other atoms first have to leave theirs.", "simulation": "Our own mean-field rate equations, with 15 sites a nm² and nothing fitted to measurements, ran from the clean face for up to 100 cycles. Residues can go on building up for thousands, so even a growth that isn't marked as still changing may later fall, or stop. By-products never return, one with a metal, Si or B but no C or H leaves no faster than its vapour pressure in that functional allows (where it isn't also a reactant, and the calculated solids and 100 Pa of O2 can make it up; RPBE's is often many powers of ten above the others', and can give false etching), and the face keeps its structure. In a cycle, residues stay on top and block the face, and a solid that their chemical potentials favour is only noted. The precursor was also run by itself, on the steps that all its cycles on this face share, and once more with its metal's carbides, nitrides, oxides and phosphides free to grow and one atomic layer of the film within reach. Any carbon of its own can also become graphite, with no barrier, in a third such run, and in no other. In those three its own O, and its N except on a nitride, are crowded as its other fragments are. No other solid has a surface of its own, so the model can miss the growth of an oxide that ends a real window. The cycles ended sooner only where they repeated exactly, or were very slow to integrate. Any others are marked as still changing if their deposit varied by over 5% plus 0.005 atoms a nm² in the last 30, unless they swing. A swing's mean can depend on the time steps. The metal and each calculated compound of the film's two elements can grow, with no barrier to nucleation or to mixing, though a bare metal atom reaches a compound only through its pure solid, and one atomic layer of the earlier film can react in each cycle, or in the whole of a reactant's run by itself. Many windows rest on that depth. Bare foreign adatoms that are under 1e-20 a site name no solid, unless the face also holds islands of them, or bare carbon chains.", "crowding": "A fragment's binding weakens as in DFT's layers of it, or of one with the same two or more atoms other than H, and steeply beyond the densest, which a small cell can make too sharp for a large ligand. Any other, and NH3, is raised by the layer's spreading pressure times its van der Waals footprint, and if it's volatile by at most its binding. Any attraction in DFT's layers is left out, unless single atoms gather into islands. A gas with a calculated vapour pressure counts as volatile above 1e-4 Pa, a sharp switch that can itself start or stop the growth. Only this cycle's own layers lend their curves, so another cycle on this face may crowd the same fragment differently. A molecule that may lie on top of the layer takes almost no room, so one that evaporates slowly can pile up past a layer. A metal complex's saddle is raised as its reactants are, and any other by the mean of its two sides. There are no hydrogen bonds between unlike species, so NH3 and H2O are hindered too much. In 5678 of our rev-vdW-DF2 calculations of a fragment or a saddle in a layer of another, made after this rule was chosen, the mean rise was 0.52 eV, and 0.80 eV by this rule, whose mean error was 0.50 eV (77% of the rises' mean size). 40% of those layers were of O, CO, Cl or F, and 75% on pure metals. A full layer can jam, since a step's products need their whole size in it, which can give a false lack of growth. Growth can be very sensitive to those sizes: making one residue 7% smaller cut one cycle's a hundredfold, and giving fragments that differ only in H their own sizes, in place of one, moved some onsets by over 200 K, in several functionals alike. The model also assumes that H crowds only H, that bare metal atoms crowd only each other, that a co-reactant's own O, N, halogen, Si, B, Al or Zn species crowd only each other (but for O beside a halide or oxide precursor), and that all the rest crowd each other. In DFT's layers those groups do crowd each other. The assumption stands in for a real layer's defects and for reactions on top of it, so the groups' amounts can add up to more than a real face holds. One further run has a single group. Where a layer was calculated in two cells, and its lone fragment binds more strongly in the wider one than in the narrower, that gain is left out, as is any smaller repulsion."}, "checks_against_measurements": ["This model missed our pass mark against published processes (70% of each outcome right, and temperatures within 50 K, better than guessing their median and 75% in order). So did an earlier version, whose cases guided its changes. It ran at its own doses, on flat faces, and is fitted to no case, but wasn't built blind to any. Growth counted, self-limited or not, at any temperature that the paper tried, unless one foreign solid stayed favoured. The figures are rev-vdW-DF2's. Its new cases are too few for a pass. Of 6 processes that grew the metal, it grew it in 3, but all of those are just old cases with one more dose. In 6 that grew an oxide or a nitride, it grew no metal, but nothing else either. For 7 precursors, its temperatures of decomposition were a mean 219 K from the published ones (42% of the absolute temperature; +162 K with its sign), or 120 K (23%; +40 K) if their carbon can become graphite, against 85 K for guessing their median. Many of the published ones are only upper bounds, and one is disputed. On the old cases, which are no test of the changes, it grew the metal in 19 of the 24 that did (RPBE in 4, and rev-vdW-DF2 in 2 if every adsorbate crowds every other), and wrongly in 3 of the 11 that didn't. It was off by 78 K (16%; +58 K) in 18 lowest reported temperatures of growth, against 47 K for guessing, and by 267 K (50%; +255 K) in 8 of decomposition, or 126 K (24%; +37 K) with graphite, against 86 K. Temperatures outside 50 to 650 °C count as those ends, and without graphite 9 of the 15 precursors didn't decompose below 650 °C. Most of the processes that grew the metal burn the ligands of Ru, Rh or Ir, and none confirms the model's growth from a chloride, or of a silicide or an aluminide.", "The model also missed our pass mark on published processes for Co, Cu, Ni, Pt, W and four nitrides, with no silicide or aluminide among them. They were listed beforehand, but the model was then changed after runs on closely related cycles, and a few weren't calculated. In rev-vdW-DF2 it grew the metal in 13 of 15 that did (7 if every adsorbate crowds every other, and 4 in RPBE), though two of those were only a Cu precursor's own decomposition. The count stayed at 13 until more of nitrogen's steps were added, which made it 14, but that came after these results had been seen, so the gain is no test. It grew the metal in just 2 of 12 more that had been set aside as poorer tests. It grew a conducting nitride in 2 of 10 that did, and only from 450 °C. Of 28 that gave an oxide, another nitride or nothing, it wrongly grew the conductor in 11 (4 with that crowding), and nothing in 14. With O₂ or O₃ as the only co-reactant, all 12 processes of Co, Cu, Ni and W really gave oxides, but it gave the metal in 7. It was off by a mean 122 K (23% of the absolute temperature; +89 K with its sign) in 11 lowest reported temperatures of growth, most of all on the nitrides, against 79 K for guessing their median. In 11 temperatures of decomposition, many only bounds and none on Cu or Ni, it was off by 264 K (51%; +264 K), or 135 K (26%; +84 K) with graphite, against 66 K. Those figures count as 650 °C the 2 that didn't grow below that, and the 7 that didn't decompose (1 with graphite).", "Against the tabulated enthalpies of 26 whole reactions of 12 precursors (halides, carbonyls and RuO₄), for each molecule of precursor, the mean absolute error was 1.57 eV (47% of the mean size) in rev-vdW-DF2, 1.59 (47%) in r²SCAN+rVV10, 1.94 (57%) in optB88-vdW and 1.76 (52%) in RPBE. Every one was too far uphill in every method, so the methods' spread doesn't show this error. VASP repeated three of them in all but RPBE, and was a further 0.05 to 0.36 eV uphill (2% to 13% of the error). In rev-vdW-DF2, 93 differences between them of over 0.3 eV (5.1 on average) were 15% off, and 95% had the right sign. So rev-vdW-DF2 missed our pass mark (0.5 eV and 15%). For 3 that burn two precursors' ligands, the mean absolute error was 5.53 eV (8.9% of the mean size) in rev-vdW-DF2, 4.46 (7.1%) in r²SCAN+rVV10, 5.67 (9.1%) in optB88-vdW and 4.88 (7.8%) in RPBE. So rev-vdW-DF2 missed our pass mark (the same).", "Against 15 barriers of small molecules on Ru, Rh, Ir and NiAl, derived from measurements (three are those of functionals that match molecular beams, one of them RPBE), the mean absolute error was 0.41 eV (46% of the mean size) in rev-vdW-DF2, 0.50 (55%) in r²SCAN+rVV10, 0.35 (39%) in optB88-vdW and 0.16 (18%) in RPBE. On average rev-vdW-DF2 put the 7 from the gas 0.56 eV (77%) too low, the 5 splittings on the surface 0.29 eV (31%) too low and the 3 recombinations 0.28 eV (22%) too high. In rev-vdW-DF2, 29 differences between them of over 0.2 eV (0.87 on average) were 58% off, and 86% had the right sign. So rev-vdW-DF2 missed our pass mark (0.2 eV and 25%, with differences under 50% off and 85% right in sign). RPBE met it. Trends between faces are barely tested. No measured case had a halogen, a precursor or a large ligand, or was on Mo or a silicide.", "Against 9 binding energies of H, O and small molecules on Ru, Rh and Ir, derived from measurements, the mean absolute error was 0.33 eV (29% of the mean size) in rev-vdW-DF2, 0.49 (43%) in r²SCAN+rVV10, 0.33 (29%) in optB88-vdW and 0.29 (25%) in RPBE. In rev-vdW-DF2, all of them were too strong. RPBE's error is mostly that of NH₃ and two alkanes, which it binds too weakly or not at all. In rev-vdW-DF2, 7 differences between them of over 0.2 eV (0.61 on average) were 25% off, and 100% had the right sign. So rev-vdW-DF2 missed our pass mark (0.2 eV and 25%, with differences under 50% off and 85% right in sign). Trends between faces are barely tested. No measured case had a halogen, a precursor or a large ligand, or was on Mo or a compound."], "this_network": {"fragments": 85, "steps": {"with a saddle": 120, "with no saddle on their lowest proposed path": 2, "with an estimated top": 4, "dropped, since a fragment of theirs falls apart by itself": 1}, "layers": 16}, "how_steps_are_given": "Each functional's list is the reaction energy and the barrier (electronic, in eV), and log10 of the rate constant per second at 200, 300 and 400 °C. All are for the bare face, and count from reactants that lie apart, so crowding changes them. A rate is the constant times each reactant's coverage, and a landing's is for one site at its dose's pressure. The bonds and the prefactor are rev-vdW-DF2's, and the prefactor goes with the electronic barrier at 300 °C. The lists of fastest steps rank only scissions, chosen transfers and desorption, and not additions or most other reverse steps, which may be faster.", "cycle": {"simulation": "rev-vdW-DF2's at 425 °C", "outcome": "self-limited growth, off the film's composition", "its last cycle's balance for each Ni atom, to two figures, without traces but with side reactions, which an endless supply of gas can make huge": "Ni(tmeda)Cl2(g) + H2(g) → 0.013 Ni3Al(s) + 0.96 Ni(s) + 0.049 AlCl3(g) + 0.95 tmeda(g) + 0.046 CH3N(CH3)CH2CH2NCH2(g) + 0.053 CH3(g) + 2 HCl(g)", "route": "One closed route along that cycle's net flows, for one unit of Ni. Others run beside it, so its net reaction needn't be the balance. On balance this route takes up no AlCl3.", "net": {"reaction": "Ni(tmeda)Cl2(g) + H2(g) → Ni(s) + tmeda(g) + 2 HCl(g)", "electronic energy, and free energy at 200, 300 and 400 °C with each gas at 1 bar, in eV": {"rev-vdW-DF2": [0.65, -0.35, -0.53, -0.72], "r²SCAN+rVV10": [1.41, 0.42, 0.23, 0.05], "optB88-vdW": [0.83, -0.16, -0.34, -0.53], "RPBE": [0.32, -0.67, -0.86, -1.04]}, "agreement": "The functionals disagree on the sign at 300 °C, where they differ by up to 1.09 eV, or 222% of its mean size.", "by_other_methods": {"about": "Enthalpy at 298 K, partly from measurement. The gases and the solid's free atoms are in each method, in Gaussians, with rev-vdW-DF2's vibrations. The atoms condense by their elements' measured enthalpies of sublimation (CRC Handbook, 2000), and a compound forms from its elements in rev-vdW-DF2. It has no spin–orbit coupling, whose lowering of a heavy atom would put deposition further downhill. No rate or simulation uses it. Against the tabulated enthalpies of 12 reductions of gaseous halides and oxides by H₂, the mean absolute error was 0.46 eV (20% of the mean size) in ωB97M-V, 0.55 (23%) in ωB97M(2) and 0.35 (15%) in CCSD(T). So ωB97M-V missed our pass mark (0.5 eV and 15%). On the 26 reactions by which the slabs' methods were checked, the mean absolute error was 0.72 eV (21% of the mean size) in ωB97M-V, 0.85 (25%) in ωB97M(2) and 0.32 (9.4%) in CCSD(T). On the 3 that burn ligands, the mean absolute error was 1.68 eV (2.7% of the mean size) in ωB97M-V, 1.68 (2.7%) in ωB97M(2) and 0.32 (2.1%) in CCSD(T) (on the 1 that gave a value). No scored case had Rh or Ir. The double hybrid ωB97M(2) can break down on Ni and Co complexes: it gives 4.0 eV for Ni(CO)4 → Ni + 4 CO, over twice CCSD(T)'s 1.9. No scored case had Co.", "enthalpy_at_25_°C_eV": {"CCSD(T)": 1.48, "ωB97M-V": 1.15, "ωB97M(2)": 1.45}}}, "doses": [{"dose": "Ni(tmeda)Cl2", "sum": "Ni(tmeda)Cl2(g) → NiCl2* + tmeda(g)", "steps": [{"step": "Ni(tmeda)Cl2(g) → Ni(tmeda)Cl2*", "rev-vdW-DF2": [-4.91, 0.0, 3.7, 3.7, 3.6], "r²SCAN+rVV10": [-4.47, 0.0, 3.7, 3.7, 3.6], "optB88-vdW": [-5.03, 0.0, 3.7, 3.7, 3.6], "RPBE": [-3.09, 0.0, 3.7, 3.7, 3.6]}, {"step": "Ni(tmeda)Cl2* → NiCl2* + tmeda*", "note": "Its lowest proposed path only rose, with no saddle, so the barrier is a lower bound for that path.", "rev-vdW-DF2": [-0.17, 0.37, 9.1, 9.8, 10.2], "r²SCAN+rVV10": [-0.17, 0.41, 8.7, 9.4, 10.0], "optB88-vdW": [-0.13, 0.36, 9.2, 9.8, 10.3], "RPBE": [-0.37, 0.24, 10.5, 10.9, 11.2], "log10_prefactor": 13.0}, {"step": "tmeda* → tmeda(g)", "rev-vdW-DF2": [1.65, 1.65, 2.7, 5.6, 7.5], "r²SCAN+rVV10": [1.76, 1.76, 1.6, 4.6, 6.7], "optB88-vdW": [1.72, 1.72, 2.0, 5.0, 7.1], "RPBE": [0.18, 0.18, 13.0, 13.1, 13.1], "log10_prefactor": 20.1}]}, {"dose": "H2", "sum": "NiCl2* + H2(g) → Ni(s) + 2 HCl(g)", "steps": [{"step": "NiCl2* → NiCl* + Cl*", "rev-vdW-DF2": [-0.26, 0.12, 11.2, 11.5, 11.6], "r²SCAN+rVV10": [-0.16, 0.2, 10.4, 10.8, 11.0], "optB88-vdW": [-0.26, 0.1, 11.4, 11.6, 11.7], "RPBE": [-0.29, 0.12, 11.3, 11.5, 11.6], "bonds_at_the_saddle": "Ni–Cl 2.96 Å", "log10_prefactor": 12.5}, {"step": "H2(g) → H2*", "rev-vdW-DF2": [-0.05, 0.0, 5.8, 5.7, 5.7], "r²SCAN+rVV10": [-0.05, 0.0, 5.8, 5.7, 5.7], "optB88-vdW": [-0.06, 0.0, 5.8, 5.7, 5.7], "RPBE": [0.01, 0.01, 5.8, 5.7, 5.7]}, {"step": "NiCl* → Ni* + Cl*", "rev-vdW-DF2": [0.13, 0.33, 9.1, 9.7, 10.1], "r²SCAN+rVV10": [0.29, 0.45, 7.8, 8.6, 9.2], "optB88-vdW": [0.11, 0.31, 9.3, 9.8, 10.3], "RPBE": [0.12, 0.35, 8.9, 9.5, 10.0], "bonds_at_the_saddle": "Ni–Cl 3.02 Å", "log10_prefactor": 12.6}, {"step": "H2* → 2 H*", "rev-vdW-DF2": [-0.8, 0.24, 8.2, 8.4, 8.6], "r²SCAN+rVV10": [-0.92, 0.27, 7.9, 8.2, 8.4], "optB88-vdW": [-0.87, 0.26, 8.0, 8.3, 8.5], "RPBE": [-0.73, 0.32, 7.3, 7.7, 8.0], "bonds_at_the_saddle": "H–H 0.92 Å", "log10_prefactor": 10.6}, {"step": "Cl* + H* → HCl*", "times": "2", "rev-vdW-DF2": [2.22, 2.23, -10.2, -6.1, -3.1], "r²SCAN+rVV10": [2.38, 2.39, -11.8, -7.4, -4.3], "optB88-vdW": [2.33, 2.34, -11.3, -7.0, -3.9], "RPBE": [2.14, 2.19, -9.7, -5.6, -2.8], "bonds_at_the_saddle": "Cl–H 1.39 Å", "log10_prefactor": 13.6}, {"step": "HCl* → HCl(g)", "times": "2", "rev-vdW-DF2": [0.28, 0.28, 11.2, 11.6, 11.8], "r²SCAN+rVV10": [0.29, 0.29, 11.0, 11.5, 11.7], "optB88-vdW": [0.29, 0.29, 11.0, 11.5, 11.7], "RPBE": [0.01, 0.01, 13.0, 13.1, 13.1], "log10_prefactor": 14.0}, {"step": "Ni* → Ni(s)", "reaction_energy_eV": {"rev-vdW-DF2": 0.06, "r²SCAN+rVV10": -0.2, "optB88-vdW": 0.13, "RPBE": 0.2}}]}]}, "competing_reactions": {"fastest_steps_of_each_reactant_and_ligand": {"Ni(tmeda)Cl2*": [{"step": "Ni(tmeda)Cl2* → Ni(tmeda)Cl* + Cl*", "rev-vdW-DF2": [-0.62, 0.01, 12.2, 12.2, 12.3], "r²SCAN+rVV10": [-0.63, 0.04, 11.9, 12.0, 12.1], "optB88-vdW": [-0.6, 0.01, 12.2, 12.3, 12.3], "RPBE": [-0.83, 0.0, 12.4, 12.4, 12.4], "bonds_at_the_saddle": "Ni–Cl 2.79 Å", "log10_prefactor": 12.3}, {"step": "Ni(tmeda)Cl2* + AlCl2* → Ni(tmeda)Cl* + AlCl3*", "rev-vdW-DF2": [-0.71, 0.24, 10.0, 10.5, 10.8], "r²SCAN+rVV10": [-0.82, 0.28, 9.6, 10.1, 10.5], "optB88-vdW": [-0.7, 0.23, 10.1, 10.5, 10.8], "RPBE": [-0.81, 0.43, 7.9, 8.7, 9.3], "bonds_at_the_saddle": "Ni–Cl 3.29 Å, Cl–Al 3.35 Å", "log10_prefactor": 12.5}, {"step": "Ni(tmeda)Cl2* → NiCl2* + tmeda*", "values": "as above"}, {"step": "Ni(tmeda)Cl2* → Ni(tmeda)Cl2(g)", "rev-vdW-DF2": [4.91, 4.91, -34.3, -25.3, -19.0], "r²SCAN+rVV10": [4.47, 4.47, -29.5, -21.4, -15.6], "optB88-vdW": [5.03, 5.03, -35.5, -26.3, -19.9], "RPBE": [3.09, 3.09, -14.9, -9.3, -5.4], "log10_prefactor": 17.9}], "AlCl3*": [{"step": "AlCl3* → AlCl2* + Cl*", "rev-vdW-DF2": [0.09, 0.48, 8.0, 8.9, 9.5], "r²SCAN+rVV10": [0.19, 0.53, 7.4, 8.4, 9.1], "optB88-vdW": [0.11, 0.49, 7.8, 8.7, 9.4], "RPBE": [-0.02, 0.45, 8.2, 9.1, 9.7], "bonds_at_the_saddle": "Al–Cl 3.31 Å", "log10_prefactor": 13.1}, {"step": "Ni(tmeda)Cl2* + AlCl3* → Ni(tmeda)Cl* + AlCl4*", "note": "Its top isn't a converged saddle, but is held where a learned potential's was.", "rev-vdW-DF2": [0.16, 1.53, -4.8, -1.9, 0.1], "r²SCAN+rVV10": [0.15, 1.57, -5.1, -2.2, -0.1], "optB88-vdW": [0.22, 1.62, -5.7, -2.7, -0.6], "RPBE": [0.11, 1.84, -8.0, -4.6, -2.2], "log10_prefactor": 11.6}, {"step": "AlCl3* → AlCl3(g)", "rev-vdW-DF2": [2.56, 2.56, -10.1, -5.6, -2.4], "r²SCAN+rVV10": [2.66, 2.66, -11.2, -6.4, -3.1], "optB88-vdW": [2.65, 2.65, -11.0, -6.3, -3.0], "RPBE": [1.81, 1.81, -2.1, 1.0, 3.2], "log10_prefactor": 17.0}], "H2*": [{"step": "H2* → H2(g)", "rev-vdW-DF2": [0.05, 0.05, 11.5, 11.4, 11.3], "r²SCAN+rVV10": [0.05, 0.05, 11.5, 11.4, 11.3], "optB88-vdW": [0.06, 0.06, 11.3, 11.3, 11.2], "RPBE": [-0.01, 0.0, 12.1, 11.9, 11.8], "log10_prefactor": 11.8}, {"step": "H2* → 2 H*", "values": "as above"}, {"step": "H2* + Cl* → HCl* + H*", "rev-vdW-DF2": [1.42, 1.42, -4.8, -2.3, -0.6], "r²SCAN+rVV10": [1.46, 1.46, -5.1, -2.6, -0.8], "optB88-vdW": [1.46, 1.46, -5.2, -2.7, -1.0], "RPBE": [1.41, 1.42, -5.1, -2.6, -0.9], "bonds_at_the_saddle": "H–H 1.30 Å, H–Cl 1.41 Å", "log10_prefactor": 10.2}], "tmeda*": [{"step": "tmeda* → CH3N(CH3)CH2CH2* + N(CH3)2*", "rev-vdW-DF2": [-1.93, 1.12, 3.8, 5.6, 6.9], "r²SCAN+rVV10": [-2.07, 1.07, 4.3, 6.0, 7.3], "optB88-vdW": [-2.02, 1.04, 4.6, 6.3, 7.5], "RPBE": [-2.12, 1.1, 4.0, 5.7, 7.0], "bonds_at_the_saddle": "C–N 2.28 Å", "log10_prefactor": 15.4}, {"step": "tmeda* → tmeda(g)", "values": "as above"}, {"step": "tmeda* → CH3N(CH2)CH2CH2N(CH3)CH3* + H*", "rev-vdW-DF2": [-0.51, 1.29, 1.3, 3.3, 4.8], "r²SCAN+rVV10": [-0.56, 1.37, 0.4, 2.6, 4.1], "optB88-vdW": [-0.59, 1.31, 0.9, 3.0, 4.5], "RPBE": [-0.44, 1.4, 0.1, 2.3, 3.9], "bonds_at_the_saddle": "C–H 1.52 Å", "log10_prefactor": 14.6}]}, "the_precursor_alone": {"about": "One dose and purge of the precursor on the clean face at 400 °C, in rev-vdW-DF2's simulation.", "gases_given_off_less_taken_up_per_nm2": {"Ni(tmeda)Cl2(g)": -15, "tmeda(g)": 15, "AlCl3(g)": 5.8, "H2(g)": 0.097, "CH3NCH2(g)": 0.094, "C2H4(g)": 0.036, "CH3N(CH3)CHCH2(g)": 0.018}, "left_on_each_nm2": {"Ni*": 12, "NiCl2*": 3.5, "AlCl3*": 1.7, "Cl*": 0.065}, "one_of_its_routes": "Ni(tmeda)Cl2(g) → NiCl2* + tmeda(g)", "steps": [{"step": "Ni(tmeda)Cl2(g) → Ni(tmeda)Cl2*", "values": "as above"}, {"step": "Ni(tmeda)Cl2* → NiCl2* + tmeda*", "values": "as above"}, {"step": "tmeda* → tmeda(g)", "values": "as above"}]}, "by_thermodynamics": {"about": "Each reactant's most favourable overall reaction by itself or with the film, whatever its rate, among the calculated solids and this network's gases, by rev-vdW-DF2's free energy at 300 °C.", "Ni(tmeda)Cl2": {"reaction": "11/3 Ni2Al3(s) + Ni(tmeda)Cl2(g) → 25/3 NiAl(s) + 2 AlN(s) + 2 C(s) + 1/3 [AlCl3]2(g) + 4 CH4(g)", "electronic energy, and free energy at 200, 300 and 400 °C with each gas at 1 bar, in eV": {"rev-vdW-DF2": [-9.59, -12.39, -12.88, -13.37], "r²SCAN+rVV10": [-9.63, -12.44, -12.93, -13.41], "optB88-vdW": [-9.76, -12.56, -13.05, -13.54], "RPBE": [-9.4, -12.21, -12.7, -13.18]}, "agreement": "The functionals agree on the sign at 300 °C, where they differ by up to 0.35 eV, or 3% of its mean size."}, "AlCl3": {"reaction": "AlCl3(g) → 1/2 [AlCl3]2(g)", "electronic energy, and free energy at 200, 300 and 400 °C with each gas at 1 bar, in eV": {"rev-vdW-DF2": [-0.63, -0.22, -0.14, -0.06], "r²SCAN+rVV10": [-0.72, -0.3, -0.23, -0.15], "optB88-vdW": [-0.65, -0.24, -0.16, -0.08], "RPBE": [-0.46, -0.05, 0.03, 0.11]}, "agreement": "The functionals disagree on the sign at 300 °C, where they differ by up to 0.26 eV, or 186% of its mean size."}, "H2": "none"}, "decomposition_in_the_gas": {"method": "Single points in Gaussian bases in our DFT code, on PBE0-D3(BJ) structures, for the single steps that a search with the learned potential OrbMol-v2 found likeliest. Saddles have transition-state theory's rates, and bonds that break without one a ceiling, from rejoining at every collision. The rates are for 10 Pa of the vapour in 100 Pa of N2, and are forward ones alone, so less is lost where the products rejoin. Surfaces, chains and routes of several steps aren't counted, and can be far faster. Against 5 measured rates of silanes' and aluminium alkyls' eliminations at high pressure, the rates were off by a mean factor of 18.1 in ωB97M-V, 19.8 in PBE0-D3(BJ) and 86.0 in r²SCAN-D4. As free-energy barriers, in ωB97M-V, 8 differences between them of over 0.2 eV (0.68 on average) were 29% off, and 100% had the right sign. So ωB97M-V missed our pass mark (tenfold, with differences under 50% off and 85% right in sign). No transition metal's rate was checked, nor the slowing at low pressure. These rates aren't in the simulation.", "Ni(tmeda)Cl2": {"fastest_at_400_°C": "Ni(tmeda)Cl2 → NiCl2 + tmeda", "doubts": ["Some of these results are doubtful; see the notes after them."], "log10 of a ceiling on the calculated channels' forward rate per second at 200, 300 and 400 °C": {"ωB97M-V": [-6.5, -2.2, 0.9], "PBE0-D3(BJ)": [-5.7, -1.5, 1.4], "r²SCAN-D4": [-5.7, -1.4, 1.5], "ωB97M(2)": [-7.6, -3.0, 0.1], "CCSD(T)": [-9.4, -4.5, -1.1]}, "notes_on_the_results": {"doubts": ["ωB97M-V's energy of Ni(tmeda)Cl2 → NiCl2 + tmeda is 26 kJ/mol below CCSD(T)'s 269 (both electronic), so the main value is unsure."]}}, "AlCl3": {"fastest_at_400_°C": "AlCl3 → AlCl2 + Cl", "log10 of a ceiling on the calculated channels' forward rate per second at 200, 300 and 400 °C": {"ωB97M-V": [-40.4, -30.4, -24.0], "PBE0-D3(BJ)": [-38.6, -28.8, -22.6], "r²SCAN-D4": [-38.8, -29.1, -22.9], "ωB97M(2)": [-39.3, -29.6, -23.4], "CCSD(T)": [-39.3, -29.6, -23.4]}, "notes_on_the_results": {"doubts": ["The splitting of Al2Cl6 isn't counted as decomposition. In ωB97M-V, 0.134% of the formula units in 10 Pa are single AlCl3 at 100 °C, and 99.8% at 400 °C. The total lacks their reactions with each other, and the oligomers' own channels."]}}, "H2": {"fastest_at_400_°C": "H2 → 2 H", "log10 of a ceiling on the calculated channels' forward rate per second at 200, 300 and 400 °C": {"ωB97M-V": [-39.8, -31.6, -25.8], "PBE0-D3(BJ)": [-38.0, -30.1, -24.5], "r²SCAN-D4": [-39.4, -31.3, -25.6], "ωB97M(2)": [-39.8, -31.6, -25.8], "CCSD(T)": [-40.2, -31.9, -26.1]}}}}, "simulated_growth": {"about": "Simulated every 25 °C. Growth is the metal's atoms a nm² in the last cycle, and counts from 0.15. It's unlimited, as in chemical vapour deposition, if it's over 30 or if a dose of the precursor by itself still deposits over a quarter as much after 200 to 1,900 s of it, on the shared steps, which lack any traps or routes that this cycle's add. That deposit may then still be changing, by tenfold or more. What one reactant deposits otherwise is named at about that share, and etching is a net loss of the metal. Such rates assume an endless supply of gas. Self-limited growth needn't be saturated, since the cycle may clear the residues that stop a reactant by itself. A window is where growth is self-limited, the metal's share of the deposit is within 9 at.% of the film's, the precursor doesn't go on depositing with its residues, and no foreign solid is named. One is named only if it's favoured at the end of every dose (in unlimited growth, of the precursor's), among the elements and the incomplete set of compounds, nearly all binary, that were calculated. The face also has to hold over one atom a nm² of each of its foreign elements, even if only in whole ligands, so a solid may be favoured within a window too. Of several, the one that gains most for each of its atoms is named, though another may be more stable. All four functionals put every checked deposition from a halide, a carbonyl or RuO4 too far uphill, by about half of its enthalpy's mean size, so a lack of growth, or etching, may be false even where they agree.", "doubt": "As the precursor lands, a ligand already lets go of much of its hold on the metal, so its binding includes that, and its first barriers aren't those of the whole molecule. Whether a search finds such a form is partly chance, and can make similar precursors' binding differ by over 2 eV. The precursor's carbon has no sink in the model's main runs, so any that stays shuts the face, and limits the growth by assumption. A lack of deposition by the precursor alone, or a window's upper end, is therefore no sign that it's stable. In the other limit, if its carbon can also become graphite with no barrier, which may be too easy, the precursor alone still stops up to 650 °C in rev-vdW-DF2. Other residues, or fragments that don't reach bare C, can still shut the face, so that is no sign of stability either. Each functional takes free Ni(tmeda)Cl2 at its own lowest spin, with 0 unpaired electrons in rev-vdW-DF2, but 2 in r²SCAN+rVV10 and 2 in RPBE. On the face they all began from rev-vdW-DF2's spin, so one that favours another may bind it too weakly, by up to several tenths of an eV.", "rev-vdW-DF2": {"outcomes": {"50 to 400 °C": "no growth of Ni2Al3", "425 to 650 °C": "self-limited growth, off the film's composition"}, "°C": [100, 150, 200, 250, 300, 350, 400], "Ni in a cycle": [0, 0, 0, 0, 0, 0.034, 0.096], "Al in a cycle": [0, -0.011, 0, 0, 0, -0.015, 0], "Ni from the precursor alone, with no sink for its carbon": [0, 0, -0.012, 0, 0, 0.0052, 0], "Ni from the precursor alone, if its residues can form solids, and its carbon graphite, with no barrier": [0, 0, -0.012, 0, 0, 0.0056, 0], "still_changing_in_the_last_cycle": "150 to 200 and 375 °C", "C left in broken ligands by its first dose": [0.019, 0.092, 0.018, 0.035, 0.031, 0.019, 0.02], "at_400_°C_where_the_cycles_give_no_growth": {"left_on_each_nm2": {"Ni*": 12, "NiCl2*": 3.6, "AlCl4*": 1.7, "AlCl3*": 0.21}, "most_limiting_step": "Cl* + H* → HCl*, in the dose and purge of H2. Its barrier on the bare face is 2.23 eV. Made ten times faster both ways, it raises the growth a few cycles later from 0.094 to 0.3, the most of 15 tried that pile up no residue. Over the last 20 of 200 more cycles the mean growth is 0.31 with that haste, and 0.086 without."}}, "r²SCAN+rVV10": {"outcomes": {"50 to 500 °C": "no growth of Ni2Al3", "525 to 650 °C": "self-limited growth, off the film's composition"}, "°C": [100, 150, 200, 250, 300, 350, 400], "Ni in a cycle": [0, 0, 0, 0, 0, 0.041, 0.0052], "Al in a cycle": [0, 0, 0, 0, -0.0053, -0.024, 0], "Ni from the precursor alone, with no sink for its carbon": [0, 0.019, 0.018, -0.016, -0.013, 0.025, 0], "Ni from the precursor alone, if its residues can form solids, and its carbon graphite, with no barrier": [0, 0.019, 0.018, -0.016, -0.013, 0.025, 0], "still_changing_in_the_last_cycle": "225 to 300 and 350 °C", "earlier_cycles_that_did_grow_where_the_last_doesn't,_if_ten_or_more": {"375 °C": 21, "400 °C": 13}, "C left in broken ligands by its first dose": [0, 0.0073, 0.1, 0.39, 0.5, 0.5, 0.48], "at_400_°C_where_the_cycles_give_no_growth": {"left_on_each_nm2": {"Ni*": 8.3, "NiCl2*": 3.6, "AlCl4*": 1.9, "AlCl3*": 0.41}, "most_limiting_step": "Cl* + H* → HCl*, in the dose and purge of H2. Its barrier on the bare face is 2.39 eV. Made ten times faster both ways, it raises the growth a few cycles later from 0.0052 to 0.037, the most of 14 tried that pile up no residue. Over the last 20 of 200 more cycles the mean growth is 0.038 with that haste, and 0.0052 without."}}, "optB88-vdW": {"outcomes": {"50 to 450 °C": "no growth of Ni2Al3", "475 to 625 °C": "self-limited growth, off the film's composition", "650 °C": "no growth of Ni2Al3"}, "°C": [100, 150, 200, 250, 300, 350, 400], "Ni in a cycle": [0, 0, 0, 0, 0, 0.027, 0.027], "Al in a cycle": [0, -0.0058, 0, 0, 0, -0.016, 0], "Ni from the precursor alone, with no sink for its carbon": [0, 0, -0.0083, 0, 0, 0.0053, 0], "Ni from the precursor alone, if its residues can form solids, and its carbon graphite, with no barrier": [0, 0, -0.0083, 0, 0, 0.0054, 0], "still_changing_in_the_last_cycle": "200 °C", "earlier_cycles_that_did_grow_where_the_last_doesn't,_if_ten_or_more": {"400 °C": 19}, "C left in broken ligands by its first dose": [0, 0.082, 0.051, 0.0098, 0.0093, 0.015, 0.16], "at_400_°C_where_the_cycles_give_no_growth": {"left_on_each_nm2": {"Ni*": 12, "NiCl2*": 3.6, "AlCl4*": 2.1, "AlCl3*": 0.23}, "most_limiting_step": "Cl* + H* → HCl*, in the dose and purge of H2. Its barrier on the bare face is 2.34 eV. Made ten times faster both ways, it raises the growth a few cycles later from 0.027 to 0.16, the most of 15 tried that pile up no residue. Over the last 20 of 200 more cycles the mean growth is 0.16 with that haste, and 0.027 without."}}, "RPBE": {"outcomes": {"50 to 425 °C": "no growth of Ni2Al3", "450 to 500 °C": "self-limited growth, off the film's composition", "525 °C": "no growth of Ni2Al3", "550 to 575 °C": "etching", "600 to 650 °C": "etching; a dose converts or removes nearly all of the main solid within reach, so the amounts may depend on that assumed depth"}, "°C": [100, 150, 200, 250, 300, 350, 400], "Ni in a cycle": [0, 0, 0, 0, 0, 0, 0.023], "Al in a cycle": [0, -0.016, 0, 0, 0, 0, 0.0075], "Ni from the precursor alone, with no sink for its carbon": [0, -0.013, 0, 0.008, 0, 0, 0], "Ni from the precursor alone, if its residues can form solids, and its carbon graphite, with no barrier": [0, -0.013, 0, 0.008, 0, 0, 0], "still_changing_in_the_last_cycle": "150 to 175 °C", "C left in broken ligands by its first dose": [0, 0, 0, 0, 0, 0, 0], "at_400_°C_where_the_cycles_give_no_growth": {"left_on_each_nm2": {"Ni*": 12, "NiCl2*": 3.3, "NiCl*": 0.42}, "most_limiting_step": "NiCl2* + H* → NiCl* + HCl*, in the dose and purge of H2. Its barrier on the bare face is 1.93 eV. Made ten times faster both ways, it raises the growth a few cycles later from 0.023 to 0.25, the most of 12 tried that pile up no residue. Over the last 20 of 200 more cycles the mean growth is 0.25 with that haste, and 0.023 without."}}, "rev-vdW-DF2, if every adsorbate crowds every other": {"50 to 650 °C": "no growth of Ni2Al3"}, "rev-vdW-DF2, if a metal atom can join or leave the film with one halogen, as at a kink": {"50 to 400 °C": "no growth of Ni2Al3", "425 to 650 °C": "self-limited growth, off the film's composition"}}, "one_simulated_cycle": {"about": "Cycle 79 of rev-vdW-DF2's simulation at 425 °C, on each nm². Only the largest amounts are given.", "doses": [{"dose": "Ni(tmeda)Cl2", "gases_given_off_less_taken_up": {"Ni(tmeda)Cl2(g)": -0.2, "tmeda(g)": 0.18, "AlCl3(g)": 0.094, "H2(g)": 0.021, "CH3N(CH3)CH2CH2NCH2(g)": 0.009}, "left_after_its_purge": {"Ni*": 12, "NiCl2*": 3.6, "AlCl4*": 1.1, "AlCl3*": 0.14, "Cl*": 0.12}, "change_in_solids": {"Ni(s)": 0.43, "Ni3Al(s)": -0.079}}, {"dose": "AlCl3", "gases_given_off_less_taken_up": {"AlCl3(g)": -1.0, "[AlCl3]2(g)": -0.0062}, "left_after_its_purge": {"Ni*": 12, "NiCl2*": 3.6, "AlCl4*": 1.8, "Cl*": 0.15, "AlCl3*": 0.14}, "change_in_solids": {"Ni(s)": -0.79, "Ni3Al(s)": 0.26}}, {"dose": "H2", "gases_given_off_less_taken_up": {"AlCl3(g)": 0.91, "HCl(g)": 0.4, "H2(g)": -0.21, "CH3(g)": 0.01}, "left_after_its_purge": {"Ni*": 12, "NiCl2*": 3.6, "AlCl4*": 0.96, "AlCl3*": 0.26, "Cl*": 0.098}, "change_in_solids": {"Ni(s)": 0.54, "Ni3Al(s)": -0.18}}]}, "simulated_window_up_to_400_°C": {"rev-vdW-DF2": "none", "r²SCAN+rVV10": "none", "optB88-vdW": "none", "RPBE": "none", "agreement": "No functional has one.", "rev-vdW-DF2, if every adsorbate crowds every other": "none", "rev-vdW-DF2, if a metal atom can join or leave the film with one halogen, as at a kink": "none"}}